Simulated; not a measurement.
{"formula": "Mg8Au2In3", "space_group": "Cmmm", "property": "relaxed structure and formation energy", "method": {"name": "r²SCAN", "program": "our DFT code", "known_error": "On alloys and other crystals with few anions or none in our tests, it missed measured formation enthalpies by 0.05 eV per atom and volumes by 1.5% on average. Its competing phases and elements may have used any of our builds. Put on one zero, their energies agreed within 0.13 meV per atom in nine of ten, but about one magnetic run in fifty ended in another state."}, "notes": ["A learned potential took the relaxation's first steps, and DFT finished it. No distortion of lower symmetry was looked for, except any that an order of spins or orbitals brings, so the crystal may be unstable against one.", "The values with spin–orbit coupling rest on a further run, with no atom moved. All the others leave it out. In our tests on six compounds, our DFT code and VASP differed by 0.01 eV per atom on average in the coupling's effect on the formation energy.", "The hull is built from a list of measured and predicted phases of these elements, in the same method. Most of those were relaxed by a learned potential and then loosely by DFT, which in a few left the potential's cell as it was.", "In our tests the cohesive energies of 22 transition metals missed by 0.4 eV per atom on average, and a compound carries its elements' errors in proportion.", "The states at the Fermi level are averaged over about 0.1 eV.", "A label such as Mg1 counts that element's sites, in the structure's order.", "The formation energy is relative to hcp Mg, fcc Au and tetragonal In.", "Our list of phases has no other structure of this formula, so none was compared."], "structure": {"cell": {"a": 9.168, "b": 14.512, "c": 4.498}, "sites": [["Mg", "4i", 0, 0.1302, 0], ["Mg", "4i", 0, 0.3461, 0], ["Mg", "8q", 0.2514, 0.1449, 0.5], ["Au", "4j", 0, 0.2416, 0.5], ["In", "2c", 0.5, 0, 0.5], ["In", "4g", 0.2572, 0, 0]], "relaxed_in": "r²SCAN", "before_relaxation": {"source": "a calculated one from the Alexandria database", "space_group": "Cmmm", "cell": {"a": 9.226, "b": 14.657, "c": 4.539}, "sites": [["Mg", "4i", 0, 0.1325, 0], ["Mg", "4i", 0, 0.3486, 0], ["Mg", "8q", 0.2498, 0.1446, 0.5], ["Au", "4j", 0, 0.2442, 0.5], ["In", "2c", 0.5, 0, 0.5], ["In", "4g", 0.2522, 0, 0]]}}, "values": {"formation_energy_eV_per_atom": -0.273, "energy_above_hull_meV_per_atom": 41, "cohesive_energy_eV_per_atom": 2.41, "band_gap_eV": 0.0, "states_at_fermi_level_per_eV_per_atom": 0.35, "unenhanced_sommerfeld_coefficient_mJ_per_K2_per_mol_of_atoms": 0.84, "density_g_per_cm3": 5.18, "volume_Å3_per_atom": 23.02, "magnetic_order": "none", "formation_energy_with_spin_orbit_eV_per_atom": -0.286, "band_gap_with_spin_orbit_eV": 0.0, "states_at_fermi_level_with_spin_orbit_per_eV_per_atom": 0.36, "dimensions_of_bonding": 3, "is_polar": false, "nearest_neighbours_Å": {"Mg–Au": 2.7, "Mg–In": 3.02}, "neighbours": {"Mg1": "2 Au at 2.77 Å, 2 In at 3.02 Å and 5 Mg (1 at 3.13 and 4 at 3.23 Å)", "Mg2": "2 Au at 2.71 Å (112° apart), 5 Mg (1 at 3.13 and 4 at 3.20 Å) and 4 In (2 at 3.15 and 2 at 3.17 Å)", "Mg3": "2 Au at 2.70 and 2.81 Å, 5 Mg (1 at 3.05, 2 at 3.20 and 2 at 3.23 Å) and 3 In (2 at 3.08 and 1 at 3.10 Å)", "Au": "8 Mg at 2.70 to 2.81 Å [cube]", "In1": "8 Mg (4 at 3.10 and 4 at 3.17 Å) and 4 In at 3.16 Å [cuboctahedron]", "In2": "8 Mg (2 at 3.02, 4 at 3.08 and 2 at 3.15 Å) and 2 In at 3.16 Å"}, "shortest_distances_of_other_pairs_Å": {"Au–In": 3.75}, "lowest_mixture_of_other_formulas": [{"formula": "Mg3Au", "space_group": "P6_3cm", "share_of_atoms": 0.513, "formation_energy_eV_per_atom": -0.434, "structure_is_from": "the Materials Project"}, {"formula": "MgIn", "space_group": "P4/mmm", "share_of_atoms": 0.41, "formation_energy_eV_per_atom": -0.136, "structure_is_from": "the Materials Project"}, {"formula": "MgAuIn", "space_group": "F-43m", "share_of_atoms": 0.077, "formation_energy_eV_per_atom": -0.464, "structure_is_from": "Alexandria"}], "energy_above_that_mixture_meV_per_atom": 41}, "notes_on_the_results": {"notes": ["No moments survive from a start with parallel spins."]}, "run_times": {"relaxation_and_ground_state": ["The learned potential PET-MAD, first guess at the structure, which DFT may not use (13 atoms): 14 s on 4 vCPUs (AMD EPYC).", "Our DFT code, r²SCAN single point, 3 runs (13 atoms): from 10 s (120 k-points, light settings) to 20 s (120 k-points, spin-polarised, light settings) on 4 vCPUs (AMD EPYC), summing to 44 s.", "Our DFT code, r²SCAN single point (13 atoms, 288 k-points): 7 s on 16 vCPUs (AMD EPYC).", "Our DFT code, r²SCAN relaxation, 2 runs (13 atoms, 5 steps): 9 s (120 k-points) and 20 s (288 k-points) on 16 vCPUs (AMD EPYC).", "Our DFT code, r²SCAN single point with band energies (13 atoms, 144 k-points, bands at 139 k-points): 18 s on 16 vCPUs (AMD EPYC).", "Our DFT code, r²SCAN single point with density of states (13 atoms, 64 k-points, 512-point k-mesh for the density of states): 12 s on 16 vCPUs (AMD EPYC).", "Our DFT code, r²SCAN+SOC single point with density of states (13 atoms, 64 k-points, 512-point k-mesh for the density of states): 33 s on 16 vCPUs (AMD EPYC).", "Together these used 30 vCPU-minutes."]}}